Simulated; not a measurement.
{"formula": "AgBi2TaO6", "space_group": "P2_1/c", "property": "effective masses", "method": {"name": "r²SCAN without spin–orbit coupling or phonons, as the bare bands' conductivity masses, averaged over each edge's carriers at 300 K", "program": "The DFT code and BoltzTraP2 26.3.1", "known_error": "Without spin–orbit coupling, masses in compounds of Tl, Pb, Bi, Po or At can be far off, and in our tests on two lead chalcogenides were about four times the measured ones or more."}, "notes": ["A carrier's mass is the harmonic mean over directions.", "The distance to the next band is the least at one k-point, among the states within 0.1 eV of the edge.", "Spin–orbit coupling on its heavy atoms can change the masses markedly.", "Coordinates of k are in the reciprocal axes of the conventional cell.", "The remaining notes are on the crystal's structure and ground state.", "r²SCAN puts Cu's and Ag's filled d levels too high, so such a compound's gap is typically 0.8 to 1.5 eV too narrow, and can close.", "With spin–orbit coupling a gap in r²SCAN is usually too narrow, so it needn't be nearer the real one than the gap without."], "values": {"electron_mass_mₑ": 0.47, "electron_masses_by_direction_mₑ": {"along b": 0.38, "at 4° from [10−1]": 0.4, "at 23° from the normal to the bc plane": 0.82}, "electron_density_of_states_mass_mₑ": 0.49, "effective_density_of_conduction_states_at_300_K_per_cm3": 8.5e+18, "conduction_bottom_at": "Γ", "distance_to_the_next_conduction_band_eV": 0.9, "hole_mass_mₑ": 1.2, "hole_masses_by_direction_mₑ": {"along b": 0.97, "at 8° from a": 1.0, "at 8° from the normal to the ab plane": 2.3}, "hole_density_of_states_mass_mₑ": 2.0, "effective_density_of_valence_states_at_300_K_per_cm3": 7.3e+19, "valence_top_at": "zone-boundary point k = (0, 0.5, 0.5)", "distance_to_the_next_valence_band_eV": 0.0}, "structure": {"cell": {"a": 5.742, "b": 5.26, "c": 11.191, "beta": 119.12}, "sites": [["Ag", "2a", 0, 0, 0], ["Bi", "4e", 0.2071, 0.0449, 0.7182], ["Ta", "2d", 0.5, 0, 0.5], ["O", "4e", 0.1573, 0.1953, 0.4232], ["O", "4e", 0.3015, 0.7636, 0.8653], ["O", "4e", 0.4164, 0.6732, 0.1356]], "relaxed_in": "r²SCAN", "starting_structure": "a calculated one from the Alexandria database"}, "ground_state": {"method": "r²SCAN", "program": "dft", "energy_above_hull_meV_per_atom": 51, "magnetic_order": "none"}, "notes_on_the_results": {"notes": ["Two bands meet at the valence top, to within 5 meV."]}, "run_times": {"this_property": ["r²SCAN single point with band energies, 6 runs (20 atoms, 36 k-points): from 13 s (bands at 55 k-points) to 24 s (bands at 320 k-points) on 16 vCPUs (AMD EPYC), summing to 1.9 min.", "BoltzTraP2, band interpolation and Boltzmann transport (20 atoms, 5 bands, 632 irreducible k-points): 27 s on 4 vCPUs (AMD EPYC).", "Together these used 31 vCPU-minutes."]}}